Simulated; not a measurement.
{"formula": "Si", "crystal": "Si", "space_group": "Fd-3m", "property": "how much a point defect lowers the lattice thermal conductivity", "of": {"defect": "Zn on Si's site", "site": "8a (0.125, 0.125, 0.125)", "charge": -1, "unpaired_electrons": 1, "masses_amu": {"Zn": 65.4, "Si": 28.1}, "1e20_per_cm3_as_percent_of_the_atoms": 0.2}, "method": {"programs": "VASP 6.6.1, with our own scripts for the relaxations and force constants", "steps": ["The defect's spin and starting structure were taken from a separate search of ours in VASP, among several structures. By that search's energies in r²SCAN, set against HSE06's band edges, this is its stable charge for Fermi levels from 0.44 to 0.65 eV above the valence-band top, in a gap of 1.14 eV.", "The aim was to relax it in r²SCAN in supercells of 64 and 216 sites, and in HSE06 and PBEsol in 64, in a uniform background charge, and to take its force constants from moving the nearby atoms by ±0.02 Å, for its scattering of phonons. The runs have a cutoff of 420 eV and one k-point, away from Γ, but for r²SCAN's relaxation in the small supercell, which has 4 symmetric ones."], "sites_in_the_supercells": {"small": 64, "large": 216}}, "no_result": "Relaxed in r²SCAN, in the small supercell with 4 symmetric k-points, its highest filled level lies only 0.05 eV below the lowest empty one of that spin. Its vibrations would then mix those levels, which force constants don't describe.", "structure": {"host": {"cell_in_Å": {"r²SCAN": {"a": 5.44}, "HSE06": {"a": 5.432}, "PBEsol": {"a": 5.436}}, "sites_in_r²SCAN": [["Si", "8a", 0.125, 0.125, 0.125]], "origin_choice": 2, "starting_structure": "a measured one from the Crystallography Open Database"}}, "notes": ["VASP prints its BRMIX warning once in a charged cell's first, rough run, since that starts from neutral atoms' density. That one is harmless."], "run_times": ["r²SCAN relaxation in VASP (64 atoms): 980 s on 32 vCPUs (Intel Xeon)."]}